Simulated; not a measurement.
{"series": "Ta in place of Al at the grain boundaries of RhAl (CsCl type)", "what_changes": "the boundary", "about": "These values are gathered from the members' own records, and the series may have further members that aren't given here. A pair of members is compared in the methods that have both. The methods disagree on it if two put it in opposite orders, each by more than any stated margin, and it's otherwise too close to tell if one is within that margin. Signs are counted likewise. A percentage is null where the mean size is within the margin. Agreement between methods doesn't show that they're right.", "quantities": [{"quantity": "segregation energy, in eV: the guest's lowest form at the boundary less its lowest in the bulk, so negative where it's bound", "methods_and_checks": ["r²SCAN relaxations, from a learned potential's search, with the other methods as single points on those structures, scaled to their own lattices. They're at 0 K, with one guest in a small periodic cell. A guest is kept to its named sort of site, in the bulk too, though it may prefer another. In our tests on 6 cases in conducting compounds, twice the area moved the lowest segregation energy by 0.03 eV on average (3% of the mean size, and at most 0.05 eV), and the change in the work of separation by 0.02 eV on average (2% of the mean size, and at most 0.03 eV). Harder searches on other potentials found a form over 0.05 eV lower, in the bulk or at the boundary, in 1 of 20 random cases, and on the faces in 1 of 20. The wider cells were of NiAl, RuAl and TiN, the searches were in those, ZrN and TaN, and neither had a silicide or an antisite. Too few measurements could be compared to pass or fail our segregation energies in conducting compounds. Against the only one, a loosely measured free energy in NiAl, r²SCAN bound the guest too strongly, by 438% of the measured size."], "members": [{"member": "Σ3 (112)[1-10] symmetric tilt boundary", "r²SCAN": -0.69, "PBEsol": -0.67, "RPBE": -0.61}, {"member": "Σ5 (310)[001] symmetric tilt boundary", "r²SCAN": -1.06, "PBEsol": -0.99, "RPBE": -0.9}, {"member": "Σ3 (111)[1-10] symmetric tilt boundary", "r²SCAN": -0.43, "PBEsol": -0.41, "RPBE": -0.4}], "agreement": {"margin": 0.05, "all methods": {"on_each_member's_sign": {"agree": 3, "disagree": 0}, "on_each_pair's_order": {"agree": 3, "disagree": 0}}, "PBEsol against r²SCAN": {"on_each_member's_sign": {"agree": 3, "disagree": 0}, "on_each_pair's_order": {"agree": 3, "disagree": 0}, "mean_difference": 0.0367, "mean_absolute_difference_as_percent_of_the_mean_size": 5.0, "mean_absolute_difference_in_changes_between_members_as_percent_of_their_mean_size": 7.9}, "RPBE against r²SCAN": {"on_each_member's_sign": {"agree": 3, "disagree": 0}, "on_each_pair's_order": {"agree": 3, "disagree": 0}, "mean_difference": 0.09, "mean_absolute_difference_as_percent_of_the_mean_size": 12.4, "mean_absolute_difference_in_changes_between_members_as_percent_of_their_mean_size": 20.6}}}, {"quantity": "change in the ideal work of separation, in eV for each guest, when the boundary is parted into two free faces, with the guest in its lowest form on or just under either face", "methods_and_checks": ["r²SCAN relaxations, from a learned potential's search, with the other methods as single points on those structures, scaled to their own lattices. They're at 0 K, with one guest in a small periodic cell. A guest is kept to its named sort of site, in the bulk too, though it may prefer another. In our tests on 6 cases in conducting compounds, twice the area moved the lowest segregation energy by 0.03 eV on average (3% of the mean size, and at most 0.05 eV), and the change in the work of separation by 0.02 eV on average (2% of the mean size, and at most 0.03 eV). Harder searches on other potentials found a form over 0.05 eV lower, in the bulk or at the boundary, in 1 of 20 random cases, and on the faces in 1 of 20. The wider cells were of NiAl, RuAl and TiN, the searches were in those, ZrN and TaN, and neither had a silicide or an antisite. Too few measurements could be compared to pass or fail our changes to cohesion in conducting compounds. r²SCAN had the right sign for 0 of 2 guests that mechanical tests find to strengthen NiAl's boundaries, or for 2 of 2 with the guest left where the cut finds it. No other compound was checked."], "members": [{"member": "Σ3 (112)[1-10] symmetric tilt boundary", "r²SCAN": -0.31, "PBEsol": -0.26, "RPBE": -0.21}, {"member": "Σ5 (310)[001] symmetric tilt boundary", "r²SCAN": -0.04, "PBEsol": -0.07, "RPBE": -0.06}, {"member": "Σ3 (111)[1-10] symmetric tilt boundary", "note": "So its faces are metastable, and the value of a guest that disturbs them is unsure by up to about 0.3 eV. ", "r²SCAN": -1.01, "PBEsol": -0.92, "RPBE": -0.8}], "agreement": {"margin": 0.05, "all methods": {"on_each_member's_sign": {"agree": 2, "disagree": 0, "too_close_to_tell": 1}, "on_each_pair's_order": {"agree": 3, "disagree": 0}}, "PBEsol against r²SCAN": {"on_each_member's_sign": {"agree": 2, "disagree": 0, "too_close_to_tell": 1}, "on_each_pair's_order": {"agree": 3, "disagree": 0}, "mean_difference": 0.0367, "mean_absolute_difference_as_percent_of_the_mean_size": 12.5, "mean_absolute_difference_in_changes_between_members_as_percent_of_their_mean_size": 12.4}, "RPBE against r²SCAN": {"on_each_member's_sign": {"agree": 2, "disagree": 0, "too_close_to_tell": 1}, "on_each_pair's_order": {"agree": 3, "disagree": 0}, "mean_difference": 0.0967, "mean_absolute_difference_as_percent_of_the_mean_size": 24.3, "mean_absolute_difference_in_changes_between_members_as_percent_of_their_mean_size": 23.7}}}]}